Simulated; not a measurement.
{"material": "amorphous Sb₁₇Ga₇Se₇₆", "family": "selector and phase-change alloys", "design": {"base": "Se", "second": "Sb", "second_percent": 17, "third": "Ga", "third_percent": 7, "fourth": null, "fourth_percent": 0}, "nominal_atomic_percent": {"Ga": 7.0, "Sb": 17.0, "Se": 76.0}, "method": "One cell of this glass. A learned potential (a NEP) made a melt of about 100 atoms at 1400 K. The DFT code then cooled it on r²SCAN+rVV10's own forces, from 1200 to 300 K at 14 K/ps under 0.3 GPa, at Γ, with large-core PAW datasets, a cutoff of 300 eV, a smearing of 0.15 eV, steps of 10 fs and a loose convergence of the electrons. It then relaxed the atoms and the volume at 0 K, with its usual datasets. One cell's values scatter about the glass's. The load was chosen to bring six trial glasses near their measured densities when a learned potential cooled them. So fast a quench leaves more disorder than a real glass has, and the composition may really crystallise or unmix. The DFT code calculated the cells in r²SCAN+rVV10 at Γ, without spin. A cell counts as relaxed if no force is over 0.15 eV/Å. A learned potential proposes how the ions follow a strain or a field, and directions in which it slides are pinned. That can leave one cell's modulus a fifth too high. The moduli are Voigt's averages, an upper bound. Neighbours are counted within 0.4 Å of the sum of their covalent radii but not across four-membered rings, and their means are over the atoms. The mean bond length averages each kind of bond's median. The formation energy is from the elements' crystals, in the same build and at the same cutoff but on their own k-meshes, with no correction. The electrons' responses are plain r²SCAN's. ε∞ and the Born charges are by perturbation theory, on a shifted 2×2×2 mesh. The spectrum is the DFT code's, of independent electrons on a 2×2×2 mesh, with the empty bands raised by HSE06's shift. Tauc's line is fitted where α is 100,000 to 400,000 per cm. The index is at 1550 nm, from that spectrum alone. The index leaves out the defects' absorption, below the Tauc gap or under 0.25 eV in r²SCAN. From that cut up to the foot of the range of Tauc's fit, or to 0.2 eV above the cut if that is higher, ε₂ is capped by a curve of Tauc's form, (1 − cut/E)², which is scaled to meet the spectrum there, so that ε₂ falls to zero with no step. That shape is a choice. The cut, and the share of ε₂ that the cap keeps, are the whole glass's. A nearly gapless cell's index can be a fifth from the others'. In plain r²SCAN this cell's gap is 1.11 eV at Γ, but 1.04 eV on the spectrum's mesh, so a gap at Γ overstates its band gap.", "check_against_measurements": "None of these values has been checked against measurements.", "atoms_in_the_cell": {"Ga": 7, "Sb": 17, "Se": 76}, "density_g_per_cm3": 4.645, "youngs_modulus_gpa": null, "mean_coordination": 2.46, "mean_bond_length_angstrom": 2.498, "formation_energy_ev_per_atom": -0.143, "static_dielectric_constant": 16.216, "refractive_index": 2.871, "tauc_gap_ev": 1.351, "bulk_modulus_gpa": null, "shear_modulus_gpa": null, "electronic_dielectric_constant": 8.408, "hse06_gap_between_levels_at_gamma_ev": 1.585, "failures": [], "structure_relaxed_by_dft": {"cubic_cell_side_angstrom": 14.518, "positions_angstrom": {"Ga": [[1.446, 2.075, 0.54], [6.897, 6.945, 3.126], [0.281, 2.17, 3.965], [6.145, 13.631, 5.872], [13.191, 10.595, 6.091], [13.249, 0.934, 1.491], [14.484, 8.67, 8.188]], "Sb": [[5.556, 2.443, 9.927], [1.266, 12.67, 8.169], [6.244, 3.704, 3.672], [10.798, 6.654, 7.465], [9.92, 12.686, 5.248], [4.419, 12.287, 12.493], [8.043, 10.319, 11.783], [10.478, 4.725, 4.096], [4.194, 4.924, 0.702], [13.565, 13.321, 13.344], [7.107, 13.354, 9.711], [8.705, 3.564, 7.669], [7.07, 10.418, 3.086], [8.578, 13.477, 14.013], [1.256, 9.378, 13.32], [3.916, 8.451, 1.682], [2.985, 5.208, 8.72]], "Se": [[11.073, 7.168, 3.355], [9.58, 14.183, 7.359], [7.893, 0.797, 6.154], [2.212, 6.986, 12.618], [9.869, 9.611, 0.276], [10.813, 10.473, 6.116], [0.215, 9.572, 2.585], [13.752, 11.033, 8.499], [2.782, 6.888, 6.803], [5.117, 2.72, 1.573], [8.698, 6.664, 13.488], [7.853, 13.909, 2.512], [3.76, 10.406, 3.35], [3.534, 4.002, 12.915], [14.206, 5.564, 10.285], [6.197, 10.901, 10.069], [11.666, 2.495, 10.037], [10.824, 6.43, 12.535], [12.442, 6.863, 1.477], [12.155, 13.397, 0.981], [5.491, 13.778, 2.258], [4.73, 13.345, 7.873], [7.476, 11.639, 5.646], [9.188, 12.708, 11.416], [13.85, 2.057, 13.956], [7.843, 8.518, 4.603], [8.823, 5.78, 5.85], [3.042, 13.511, 14.429], [2.353, 8.529, 8.487], [6.476, 8.343, 1.145], [1.675, 4.357, 1.613], [12.164, 9.641, 14.352], [2.013, 1.685, 9.218], [4.688, 1.762, 7.535], [3.195, 1.654, 13.473], [9.47, 11.168, 2.057], [14.48, 1.068, 6.078], [1.089, 0.5, 2.349], [12.259, 4.594, 6.273], [11.039, 2.6, 6.738], [13.062, 0.623, 10.256], [5.601, 0.018, 11.533], [8.623, 1.587, 2.78], [12.989, 7.514, 9.715], [0.157, 5.841, 12.553], [8.494, 8.782, 8.171], [8.09, 5.017, 2.329], [6.484, 11.901, 14.153], [13.062, 14.0, 5.042], [12.529, 11.045, 12.49], [0.174, 7.242, 1.994], [1.13, 12.108, 0.042], [10.634, 2.783, 12.137], [1.902, 3.952, 3.938], [6.657, 7.205, 8.628], [9.87, 5.182, 9.348], [8.047, 1.948, 9.898], [1.548, 12.632, 10.851], [7.069, 5.681, 12.124], [0.542, 1.598, 11.059], [4.661, 0.114, 4.294], [9.346, 2.033, 0.534], [11.758, 4.426, 13.385], [13.873, 8.288, 5.912], [12.633, 2.626, 3.036], [1.33, 3.45, 7.781], [3.391, 11.227, 7.702], [7.562, 1.313, 13.688], [3.789, 9.658, 13.892], [5.231, 4.121, 7.627], [1.751, 9.38, 4.35], [9.666, 8.94, 10.142], [1.975, 10.288, 10.966], [4.876, 5.94, 3.945], [6.084, 7.449, 10.849], [14.514, 12.132, 4.819]]}}, "notes_on_the_results": {"why_null": "Values of youngs_modulus_gpa, bulk_modulus_gpa and shear_modulus_gpa that aren't known to be sound are left out."}, "run_times": ["melt and quench on a learned NEP in LAMMPS, and an anneal on PET-MAD-S 1.6, of which only 4 hot melts are used here, 6 runs (100 atoms): 1,101 to 1,150 s each on 4 vCPUs (AMD EPYC).", "r²SCAN+rVV10 dynamics in the DFT code, for one of a quench's four stages, 16 runs (100 atoms): 195 to 269 s each on one H100.", "r²SCAN+rVV10 relaxation, 4 runs (100 atoms): 96 to 109 s each on 8 vCPUs (AMD EPYC).", "r²SCAN optical spectrum and HSE06 levels in the DFT code, 4 runs (100 atoms): 141 to 457 s each on 16 vCPUs (AMD EPYC, Intel Xeon).", "r²SCAN+rVV10 elastic constants in the DFT code, with the ions' moves proposed by the learned potential PET-MAD-S 1.6, 4 runs (100 atoms): 161 to 274 s each on 16 vCPUs (AMD EPYC).", "r²SCAN response to a field in the DFT code, 4 runs (100 atoms): 21 to 23 s each on one H100.", "r²SCAN+rVV10 force constants in the DFT code, along moves proposed by the learned potential PET-MAD-S 1.6, 4 runs (100 atoms): 117 to 210 s each on 16 vCPUs (AMD EPYC, Intel Xeon)."]}